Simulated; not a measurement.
{"formula": "Be2SnGeP4", "space_group": "I-4", "property": "point defect", "of": {"defect": "Sb on Sn's site"}, "method": {"name": "DD-RSH-CAM supercell at one k-point, with the atoms held where r²SCAN left them after a search in PBEsol, and corrected for its size", "program": "VASP 6.6.1, with our DFT code for the band gap and the permittivities, and pydefect 0.10.1 for the correction", "known_error": "Seventeen donors' levels were 0.19 eV from measured ones on average, but the six deeper than 0.1 eV were 0.4 off and the worst 1.7."}, "notes": ["Charges from +1 to −1 were calculated, in a supercell of 48 atoms whose images lie 9.9 Å apart. There, at one mean-value k-point, away from Γ, VASP relaxed nine defect structures with PBEsol, and then, with r²SCAN, the best at each charge that the defect held. A relaxation stops, often at its first step in the second functional, once it is predicted to gain under 4 meV more in the first or 8 meV in the second, and that gain is counted. One that runs out of steps may have up to 50 meV left. The size correction (after Kumagai and Oba) uses a static permittivity of 11.3 to 11.4 by axis.", "The remaining notes are on the crystal's structure and ground state.", "The gap in r²SCAN is typically 20 to 30% too narrow, by our tests."], "caution": "Some of these results are doubtful; see the notes after them.", "values": {"stable_charges": null, "transition_levels": null}, "structure": {"cell": {"a": 5.298, "c": 10.646}, "sites": [["Be", "2a", 0, 0, 0], ["Be", "2c", 0, 0.5, 0.25], ["Sn", "2b", 0, 0, 0.5], ["Ge", "2d", 0, 0.5, 0.75], ["P", "8g", 0.2121, 0.235, 0.1302]], "relaxed_in": "r²SCAN", "starting_structure": "a calculated one from the Open Quantum Materials Database"}, "ground_state": {"method": "r²SCAN", "program": "our DFT code", "energy_above_hull_meV_per_atom": 15, "magnetic_order": "none"}, "notes_on_the_results": {"notes": ["VASP then ran DD-RSH-CAM on two of the defect's structures and on the perfect cell, with the atoms held. Those are the states that were stable in r²SCAN or might become so, and the hybrid hasn't tested any other charge. The valence-band top is the perfect cell's highest level, moved by r²SCAN's step from its k-point to the true top, and the gap of 1.7 eV is DD-RSH-CAM's by our DFT code. These values leave out spin–orbit coupling, which narrows the ground state's gap by 0.03 eV. DD-RSH-CAM's share of exact exchange falls from 100% at short range to 10% at long range, which is the inverse of the crystal's electronic permittivity, and is half way between at 0.4 Å.", "Its levels in DD-RSH-CAM aren't settled, since at a charge of 0 a carrier has a wide orbital, which in so small a cell gains up to 0.2 eV too much by exchange with itself.", "Counting from the valence-band top, the study from r²SCAN's energies, in HSE06's gap of 1.6 eV, has (+1/0) at 1.28 eV. That puts (+1/0) 0.35 eV below HSE06's conduction-band bottom.", "These further numbers aren't settled. By DD-RSH-CAM's own states, at +1 and 0, (+1/0) lies 0.45 eV below the conduction-band bottom. The energy of so spread an electron depends on the cell. At its one k-point, the perfect crystal's lowest empty level lies 0.13 eV above the conduction-band bottom, and the electron gains up to 0.20 eV by exchange with itself."]}, "run_times": {"this_property": ["Our DFT code, r²SCAN DFPT permittivity and Born charges with their ground state (8 atoms, 144 k-points, further k-points of its own for the field's response): 13 s on 16 vCPUs (AMD EPYC).", "Our DFT code, RPA@r²SCAN dielectric matrix at one q-point with its ground state (8 atoms, 9 k-points, 1,341 empty bands, 150 eV screening cutoff): 21 s on 16 vCPUs (AMD EPYC).", "Our DFT code, DD-RSH-CAM single point (8 atoms, 5×5×5 k-mesh): 48 s on 16 vCPUs (Intel Xeon).", "Our DFT code, DD-RSH-CAM's screened stand-in single point with band energies, 2 runs (8 atoms, 5×5×5 k-mesh): 73 s (bands at 3 k-points) and 81 s (bands at 1 k-point) on 16 vCPUs (Intel Xeon).", "Our DFT code, r²SCAN single point (8 atoms, 75 k-points): 8 s on 4 vCPUs (Intel Xeon Platinum 8259CL).", "Our DFT code, HSE06 single point with band energies, 2 runs (8 atoms, 5×5×5 k-mesh): 53 s (bands at 1 k-point) and 65 s (bands at 3 k-points) on 16 vCPUs (Intel Xeon).", "Our DFT code, r²SCAN single point with band energies (8 atoms, 128 k-points, bands at 4 k-points): 6 s on 4 vCPUs (AMD EPYC).", "Our DFT code, r²SCAN DFPT Γ-point phonons, permittivity and Born charges with their ground state (8 atoms, 144 k-points, further k-points of its own for the field's response): 26 s on 16 vCPUs (AMD EPYC).", "pydefect, finite-size charge corrections, 10 runs: 2 to 3 s each on 4 vCPUs (AMD EPYC), summing to 23 s.", "Its runs, timed or not, include those on the perfect crystal, and the semilocal search for the defect's structures."]}}